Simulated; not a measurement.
{"formula": "Cs3CaIn3I8", "space_group": "R-3m", "property": "relaxed structure and formation energy", "method": {"name": "r²SCAN+rVV10", "program": "our DFT code"}, "notes": ["A learned potential took the relaxation's first steps, and DFT finished it. No distortion of lower symmetry was looked for, except any that an order of spins or orbitals brings, so the crystal may be unstable against one.", "The values with spin–orbit coupling rest on a further run, with no atom moved. All the others leave it out. In our tests on six compounds, our DFT code and VASP differed by 0.01 eV per atom on average in the coupling's effect on the formation energy.", "The hull is built from a list of measured and predicted phases of these elements, in the same method. Most of those were relaxed by a learned potential and then loosely by DFT, which in a few left the potential's cell as it was.", "A label such as I1 counts that element's sites, in the structure's order.", "The formation energy is relative to bcc Cs, fcc Ca, fcc In and solid I₂.", "Our list of phases has no other structure of this formula, so none was compared.", "The gap of a halide in r²SCAN+rVV10 is typically 25 to 35% too narrow, by our tests."], "structure": {"cell": {"a": 9.923, "c": 26.451}, "sites": [["Cs", "9d", 0.5, 0, 0.5], ["Ca", "3a", 0, 0, 0], ["In", "9e", 0.5, 0, 0], ["I", "6c", 0, 0, 0.2593], ["I", "18h", 0.1519, 0.8481, 0.0674]], "relaxed_in": "r²SCAN+rVV10", "before_relaxation": {"source": "a calculated one from the Alexandria database", "space_group": "R-3m", "cell": {"a": 10.189, "c": 26.626}, "sites": [["Cs", "9d", 0.5, 0, 0.5], ["Ca", "3a", 0, 0, 0], ["In", "9e", 0.5, 0, 0], ["I", "6c", 0, 0, 0.2592], ["I", "18h", 0.1501, 0.8499, 0.0667]]}}, "values": {"formation_energy_eV_per_atom": -1.234, "energy_above_hull_meV_per_atom": 75, "cohesive_energy_eV_per_atom": 2.84, "band_gap_eV": 2.92, "gap_is_direct": false, "least_direct_gap_eV": 3.18, "density_g_per_cm3": 3.97, "volume_Å3_per_atom": 50.12, "magnetic_order": "none", "formation_energy_with_spin_orbit_eV_per_atom": -1.218, "band_gap_with_spin_orbit_eV": 2.83, "least_direct_gap_with_spin_orbit_eV": 3.06, "dimensions_of_bonding": 3, "is_polar": false, "nearest_neighbours_Å": {"Ca–I": 3.16, "In–I": 3.47, "Cs–I": 3.77}, "neighbours": {"Cs": "6 I (2 at 3.77 and 4 at 3.80 Å) [CsI₆ octahedron, angles 73 to 107°]", "Ca": "6 I at 3.16 Å [CaI₆ octahedron]", "In": "6 I (2 at 3.47 and 4 at 3.49 Å) [InI₆ octahedron, angles 79 to 101°]", "I1": "3 In at 3.47 Å and 3 Cs at 3.77 Å", "I2": "1 Ca at 3.16 Å, 2 In at 3.49 Å and 2 Cs at 3.80 Å"}, "lowest_mixture_of_other_formulas": [{"formula": "InI", "space_group": "Cmcm", "share_of_atoms": 0.4, "formation_energy_eV_per_atom": -0.522, "structure_is_from": "the Materials Project"}, {"formula": "CsCaI3", "space_group": "Pnma", "share_of_atoms": 0.333, "formation_energy_eV_per_atom": -1.859, "structure_is_from": "the Materials Project"}, {"formula": "CsI", "space_group": "Pm-3m", "share_of_atoms": 0.267, "formation_energy_eV_per_atom": -1.802, "structure_is_from": "the Materials Project"}], "energy_above_that_mixture_meV_per_atom": 75}, "notes_on_the_results": {"notes": ["Through its 6 I, Ca shares edges with 6 In. Through its 6 I, In shares edges with 2 Ca and 4 In. That count leaves out Cs.", "No moments survive from a start with parallel spins.", "The band gap is indirect, from the zone-boundary point k = (0.5, 0, 0.5) to the zone-boundary point k = (0, 0, 1.5). The least direct gap lies at the zone-boundary point k = (0, 0, 1.5). Here k is in the reciprocal axes of the conventional cell."], "on_the_method": {"known_error": "On compounds with a large volume per atom in our tests, it missed measured formation enthalpies by 0.06 eV per atom and volumes by 1.7% on average. Its competing phases and elements may have used any of our builds. Put on one zero, their energies agreed within 0.13 meV per atom in nine of ten, but about one magnetic run in fifty ended in another state."}}, "run_times": {"relaxation_and_ground_state": ["The learned potential PET-MAD, first guess at the structure, which DFT may not use (15 atoms): 11 s on 4 vCPUs (AMD EPYC).", "Our DFT code, r²SCAN+rVV10 single point, 2 runs (15 atoms): 15 s (2×2×2 k-mesh) and 49 s (16 k-points, spin-polarised) on 4 vCPUs (Intel Xeon).", "Our DFT code, r²SCAN+rVV10 relaxation, 2 runs (15 atoms): 16 s (4×4×4 k-mesh, 2 steps) and 19 s (16 k-points, 5 steps) on 16 vCPUs (Intel Xeon).", "Our DFT code, r²SCAN+rVV10 single point with band energies, 2 runs (15 atoms, 16 k-points, bands at 26 k-points): 13 to 19 s each on 16 vCPUs (Intel Xeon).", "Our DFT code, r²SCAN+rVV10+SOC single point with band energies (15 atoms, 2×2×2 k-mesh, bands at 10 k-points): 33 s on 16 vCPUs (Intel Xeon).", "Together these used 32 vCPU-minutes."]}}